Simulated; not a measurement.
{"formula": "HfZrSi2", "space_group": "Amm2", "property": "electric field gradients and quadrupole couplings", "method": {"name": "r²SCAN", "program": "dft", "known_error": "In our tests on 74 crystals, 83 quadrupole couplings of various elements lay typically 10% from the measured ones, and within 25% four times in five, though small ones can be far off."}, "notes": ["The gradients are for atoms at rest. Vzz is the tensor's principal value of largest size. A coupling is the size of eQVzz/h, for the isotope's tabulated quadrupole moment Q (Stone, IAEA, INDC(NDS)-0833, 2021). A site's number counts its element's sites in the structure's order.", "Spin–orbit coupling is left out, which can move the gradients at and beside Hf. In our tests it moved some heavy elements' by next to nothing, and Bi's in Bi₂Se₃ by over half."], "caution": "Some of these results are doubtful; see the notes after them.", "structure": {"cell": {"a": 3.743, "b": 3.732, "c": 9.871}, "sites": [["Hf", "2a", 0, 0, 0], ["Zr", "2b", 0.5, 0, 0.2911], ["Si", "2a", 0, 0, 0.7235], ["Si", "2b", 0.5, 0, 0.5668]], "relaxed_in": "r²SCAN", "starting_structure": "a calculated one from the Alexandria database"}, "values": {"sites": {"Hf": {"Vzz_1e21_V_per_m2": -4.8, "asymmetry": 0.16, "Vzz_axis": "along c (towards a neighbouring Si)", "isotope": "177Hf", "quadrupole_coupling_size_MHz": 391, "highest_NQR_line_MHz": 83.6}, "Zr": {"Vzz_1e21_V_per_m2": -1.71, "asymmetry": 0.11, "isotope": "91Zr", "quadrupole_coupling_size_MHz": 7.28, "highest_NQR_line_MHz": 2.18}, "Si1": {"Vzz_1e21_V_per_m2": -1.65, "asymmetry": 0.31}, "Si2": {"Vzz_1e21_V_per_m2": -1.71, "asymmetry": 0.31}}}, "ground_state": {"method": "r²SCAN", "program": "dft", "energy_above_hull_meV_per_atom": 3, "magnetic_order": "none"}, "notes_on_the_results": {"notes": ["At Zr, Si1 and Si2, a coarser mesh of k-points may change the gradient by up to a quarter, or by 0.04 × 10²¹ V/m² where it is small."]}, "run_times": {"this_property": ["r²SCAN single point with electric field gradients, 2 runs (4 atoms): 27 s (5,760 k-points) and 31 s (14,400 k-points) on 16 vCPUs."]}}